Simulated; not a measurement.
{"formula": "Zr3O", "space_group": "R32", "property": "thermal expansion", "method": {"name": "the quasi-harmonic approximation to first order (Grüneisen's relation), by finite displacements in r²SCAN", "program": "The DFT code for the forces and stresses, with our own scripts for the phonons and their sums", "known_error": "In our test of r²SCAN on 24 metals, mostly elements, the mean coefficient near 300 K was typically 10% from the measured one, and nine in ten were within 27%, while along an axis r²SCAN and PBEsol differed by up to 7 × 10⁻⁶/K in seven metals, and by 17 in a layered one."}, "notes": ["The phonons are frozen waves at one special wavevector, in a supercell of 32 atoms, with the crystal pulled and pushed by up to 0.8%.", "The modes and the stiffness are kept as at 0 K, so above 300 K a real crystal's coefficient usually rises further than these do.", "The full quasi-harmonic approximation, which lets the crystal soften as it swells and here, as a simplification, takes each frequency as a straight line in the strain, is no surer than the first order.", "In our test, a finer set of wavevectors typically moved the Grüneisen parameter of a group of modes by under 0.1, but by up to 0.4, and its mean frequency by up to 6%.", "The listed modes are at the volume of 0 K, and their Grüneisen parameters are for pressure from all sides. A single mode's is less sure than a group's, above all at a low frequency.", "In a metal the axes are much less sure than their mean.", "Left out are defects, melting and other changes of phase, and any anharmonicity beyond the modes' shift with strain.", "A mean coefficient is over the directions, and at one temperature unless a range is named. The bulk moduli are Reuss's bound. Those at 0 and 300 K are the static lattice's at those temperatures' volumes, so they have only the softening that comes from swelling. The modes are grouped by frequency, and their Grüneisen parameters are weighted by heat capacity. Those, the thermal pressures and any compliances are at the volume of 0 K with zero-point motion, and the mean coefficient is the thermal pressure over three times the modulus there.", "Wavevectors q are in the reciprocal axes of the conventional cell."], "values": {"mean_linear_expansion_at_300_K_1e-6_per_K": 7.1, "expansion_by_axis_at_300_K_1e-6_per_K": {"a": 6.2, "b": 6.2, "c": 9.0}, "thermal_pressure_by_axis_at_300_K_MPa_per_K": {"a": 2.8, "b": 2.8, "c": 3.2}, "compliances_at_0_K_per_TPa": {"S11 + S12": 3.91, "S13": -1.47, "S33": 5.33}, "mean_linear_expansion_by_temperature_1e-6_per_K": {"100 K": 3.7, "200 K": 6.1, "300 K": 7.1, "400 K": 7.6, "500 K": 7.8, "700 K": 8.1, "1000 K": 8.3, "1300 K": 8.5}, "mean_linear_expansion_from_300_to_1000_K_1e-6_per_K": 8.0, "fully_quasi_harmonic_expansion_at_300_K_1e-6_per_K": 7.3, "electrons_part_of_expansion_1e-6_per_K": 0.1, "mean_gruneisen_parameter_at_300_K": 1.42, "mean_frequency_by_third_of_the_modes_cm-1": {"lowest": 127, "middle": 183, "highest": 373}, "gruneisen_parameter_by_third_of_the_modes": {"lowest": 1.2, "middle": 1.4, "highest": 1.8}, "part_of_mean_expansion_by_third_of_the_modes_1e-6_per_K": {"lowest": 2.1, "middle": 2.4, "highest": 2.6}, "thermal_pressure_at_300_K_MPa_per_K": 2.9, "zero_point_swelling_percent_of_volume": 0.44, "volume_at_300_K_Å3_per_atom": 18.12, "density_at_300_K_g_per_cm3": 6.64, "static_bulk_modulus_GPa": 140, "bulk_modulus_at_0_K_GPa": 138, "bulk_modulus_at_300_K_GPa": 136, "heat_capacity_at_constant_pressure_at_300_K_J_per_K_mol_atoms": 22.8, "specific_heat_at_300_K_J_per_g_K": 0.315, "electrons_part_of_heat_capacity_J_per_K_mol_atoms": 0.4, "calculated_wavevectors": [{"at": "q = (0, 1/2, 1)", "modes_as_cm-1_and_gruneisen_parameter": [[89, 1.0], [94, 0.7], [97, 0.7], [103, 1.3], [103, 1.0], [117, 1.0], [118, 1.3], [124, 1.1], [127, 1.3], [142, 1.1], [147, 1.1], [149, 1.1], [150, 1.6], [155, 1.3], [156, 1.6], [158, 1.1], [159, 1.4], [160, 1.5], [163, 1.3], [169, 1.4], [171, 1.36], [173, 1.17], [177, 1.27], [178, 1.66], [184, 1.41], [188, 1.44], [191, 1.22], [195, 1.61], [199, 1.25], [204, 1.49], [204, 1.08], [207, 1.31], [215, 1.5], [238, 1.47], [239, 1.53], [240, 1.52], [405, 2.09], [410, 1.95], [412, 1.99], [414, 1.97], [419, 2.03], [420, 1.97], [421, 1.98], [424, 1.83], [426, 1.81], [428, 1.8], [428, 1.84], [429, 1.82]]}]}, "measured": ["Measured on Zr3O (R-3c): volume 17.83 Å³/atom (diffraction)."], "structure": {"cell": {"a": 5.653, "c": 31.166}, "sites": [["Zr", "9d", 0.3401, 0, 0], ["Zr", "9e", 0.3425, 0, 0.5], ["Zr", "18f", 0.0011, 0.6593, 0.0836], ["O", "6c", 0, 0, 0.2085], ["O", "6c", 0, 0, 0.3748]], "relaxed_in": "r²SCAN", "starting_structure": "a calculated one from the Materials Project"}, "ground_state": {"method": "r²SCAN", "program": "dft", "energy_above_hull_meV_per_atom": 0, "magnetic_order": "none"}, "notes_on_the_results": {"notes": ["The wavevectors were chosen by the learned potentials PET-OMAD and PET-MAD, which give 8.3 and 7.4 × 10⁻⁶/K for the mean coefficient at 300 K, on structures that the potentials relaxed and DFT didn't. In our tests such a set typically missed a denser one's mean coefficient by 1%, and one time in ten by 4%, and an axis by three times as much.", "No mode at these wavevectors has a negative Grüneisen parameter.", "In DFT the crystal has no imaginary mode at the wavevectors that were calculated for these numbers, near the volume that zero-point motion gives it. The electrons are smeared by 0.25 eV, which can hide an instability that comes from states near the Fermi level. The crystal is stable throughout the zone in the learned potentials PET-OMAD, PET-MAD and PET-OMat, on structures that the potentials relaxed and DFT didn't.", "A separate calculation of its harmonic spectrum, by frozen waves, found no imaginary mode at its own wavevectors."]}, "run_times": {"this_property": ["The learned potential PET-OMAD, relaxation, and quasi-harmonic phonons in supercells (16-atom unit cell): 2.7 min on 4 vCPUs (AMD EPYC).", "The learned potential PET-MAD, relaxation, and quasi-harmonic phonons in supercells (16-atom unit cell): 3.3 min on 4 vCPUs (AMD EPYC).", "The learned potential PET-OMat, relaxation, and quasi-harmonic phonons in supercells (16-atom unit cell): 2.7 min on 4 vCPUs (AMD EPYC).", "r²SCAN single point, 24 runs (16 atoms, 196 k-points): from 31 s to 44 s (527 eV cutoff) on 4 vCPUs (AMD EPYC), summing to 16 min.", "r²SCAN single point, 100 runs (32 atoms, 54 k-points, 528 eV cutoff): 23 to 53 s each on 16 vCPUs (AMD EPYC), summing to 58 min.", "Together these used 17 vCPU-hours."]}}